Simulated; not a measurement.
{"material": "amorphous SiO₂/largely crystalline HfO₂ with an oxide layer of 75% Zr and 25% Al", "family": "dipole layers between amorphous silica and largely crystalline hafnia", "design": {"dopant": "Zr", "codopant": "Al", "share": 25}, "added_cations_1e14_per_cm2": {"Al": 1.81, "Zr": 5.44}, "method": "Learned potentials made this structure. NEP89 quenched the two films, and PET-MAD relaxed them, and then, with every mass set to 25 u, melted the middle of the stack at 5000 K, held it at 3200 K for 4.5 ps, cooled it to 1400 K in 9 ps and then to 100 K, and relaxed it. r²SCAN at 500 eV (PAW, Γ point, dipole correction) then relaxed it for up to 12 steps, towards 0.12 eV/Å. Atoms tagged 0 stayed where the potentials put them, and those tagged 2 moved as one body. The undoped stacks' and crystalline oxides' values were calculated beforehand in the DFT code, with the same PAW files. A threshold shift is the vacuum step of a blank, which is the same stack with a layer of HfO₂, less this stack's.", "check_against_measurements": "This method missed its check: for six elements, differences between mean shifts were 0.32 V off, where 0.25 was allowed and predicting no change gives 0.44. That supports a large change's direction, and not its size. The other quantities are unchecked. Measured with Al alone, in other stacks: +40 mV for each 10¹⁴/cm² (Suarez-Segovia et al., IEEE Electron Device Letters), and +0.12 V for 0.56 nm of its oxide (Zheng et al., IEEE Transactions on Electron Devices, 2022). No measured shift was compared for Zr.", "limits": "There is no silicon channel, gate metal or fixed charge, and the layer was put at the interface by hand. The potentials have no explicit long-range electrostatics. PET-MAD's energies favour large dipoles more than r²SCAN's do, so it probably exaggerates differences between layers. The slab's free faces can set its gap. The melt's height is fixed by an assumed volume for each oxide, which the added thickness mostly repeats.", "note": "This is one small glass. Its step scatters from glass to glass by 0.6 to 1.2 V, depending on the layer, so only the mean of many is a prediction. A state's shares are as the DFT code divides it among the atoms, and another division would give other shares.", "zero_of_the_shifts": "The blank only adds HfO₂ to HfO₂, which should shift nothing, yet its vacuum step lies 0.26 ± 0.05 V from that of the stack with no layer, for an unknown cause. So the zero of these shifts is unsure by about that much, and those from the blank were mostly more negative than the measured ones. This layer's mean shift is negative from the blank and positive from the stack with no layer, so the calculation doesn't show which way it moves a threshold.", "threshold_shift_of_all_cells_V": {"mean": -0.049, "standard_error": 0.066, "cells": 128, "mean_from_the_stack_with_no_layer": 0.216}, "r2SCAN": {"vacuum_step_hafnia_less_silica_eV": -0.798, "slab_gap_eV": 3.708, "highest_filled_state_shares": {"O": 0.96, "Si": 0.0, "Hf": 0.04, "Zr": 0.0, "Al": 0.0}, "lowest_empty_state_shares": {"O": 0.33, "Si": 0.0, "Hf": 0.05, "Zr": 0.62, "Al": 0.0}, "threshold_shift_V": -0.432, "largest_force_left_eV_per_angstrom": 0.091, "dopants": {"Al": {"effective_coordination_number": 4.11, "oxygen_bond_angstrom": 1.806, "share_of_its_oxygens_on_Si": 0.0, "share_of_its_oxygens_on_Hf": 0.88}, "Zr": {"effective_coordination_number": 4.8, "oxygen_bond_angstrom": 2.062, "share_of_its_oxygens_on_Si": 0.23, "share_of_its_oxygens_on_Hf": 0.77}}, "Si_O_Si_bridges": 44, "oxygens_on_one_Si": 8, "O_O_bonds": 0}, "structure_from_the_learned_potentials": {"cell_angstrom": [10.5, 10.5, 29.0], "elements": "O Si O O Si Si O O O O O Si O Si O Si O O Si O O O O Si Si O Si O Si O Si O O O Si Si O O Si O O O Si O Si O Si Si Si O O O Si Si O O O Si O O O O O O O Si O O O O O O O O O Hf Hf O O O O O O O O Hf O O O O O O O Hf O O O O O O Hf Hf O O O O Hf O Hf Hf O O O Hf Hf O O O O Hf O O O Hf O Hf O O O Hf Hf Hf O Hf O Hf O Hf Hf Hf Hf O O Hf O Zr O O Zr O Al O Zr Zr O Zr O O O O O O Zr O Al O O", "tags": "10000011001001100010110110111100101010111001000100110000111000100000101021221112222212211222121221111221111112211112122111212222222222111122111111111111111111111111111", "positions_angstrom": [[8.867, 9.512, 9.64], [5.124, 1.172, 6.22], [5.323, 3.706, 8.558], [8.865, 1.651, 5.923], [7.66, 2.62, 6.442], [10.136, 1.412, 6.893], [7.111, 0.959, 12.81], [3.46, 10.403, 10.852], [8.237, 4.099, 6.189], [4.528, 6.225, 8.564], [7.879, 7.998, 11.733], [8.641, 9.618, 8.05], [7.549, 8.554, 5.198], [3.509, 9.738, 12.362], [2.539, 0.051, 13.37], [0.167, 6.698, 8.584], [8.772, 8.165, 7.348], [3.753, 8.69, 9.025], [2.71, 9.888, 9.454], [9.89, 0.076, 7.771], [8.93, 3.689, 9.864], [5.59, 6.764, 12.073], [0.75, 8.021, 7.788], [0.066, 6.384, 11.602], [9.08, 8.644, 12.583], [2.434, 0.303, 8.084], [6.744, 7.089, 11.021], [7.373, 5.67, 10.534], [2.091, 4.286, 11.02], [3.343, 4.412, 10.009], [5.025, 7.752, 8.608], [9.002, 6.321, 5.379], [6.22, 1.856, 10.322], [10.246, 2.674, 7.921], [10.182, 10.211, 10.37], [6.013, 2.256, 8.755], [1.166, 9.637, 9.983], [3.163, 4.462, 7.16], [10.204, 2.769, 9.543], [1.554, 5.76, 11.57], [2.316, 3.554, 12.452], [3.552, 1.296, 5.84], [1.809, 5.321, 6.858], [3.14, 8.164, 12.409], [9.44, 5.14, 6.408], [1.423, 5.681, 8.411], [2.34, 0.419, 6.474], [8.332, 4.508, 11.099], [8.935, 7.883, 5.739], [7.305, 10.165, 7.325], [10.274, 7.512, 12.739], [5.241, 2.747, 12.681], [4.047, 4.688, 8.552], [1.264, 8.144, 6.238], [5.156, 1.198, 7.858], [0.493, 4.634, 6.138], [6.202, 7.891, 9.712], [6.545, 2.187, 11.896], [10.108, 1.312, 10.216], [9.471, 5.82, 7.885], [0.996, 1.225, 6.068], [10.416, 8.448, 5.335], [9.535, 5.179, 11.954], [2.024, 6.709, 5.992], [6.22, 2.295, 5.73], [6.49, 9.203, 6.277], [7.465, 2.416, 8.046], [5.609, 8.139, 7.132], [10.289, 7.0, 10.115], [2.268, 9.375, 5.951], [0.981, 3.492, 10.173], [5.518, 10.246, 5.542], [4.397, 5.064, 23.752], [1.574, 5.771, 15.423], [6.882, 10.313, 21.984], [8.356, 3.313, 23.371], [1.528, 6.665, 19.672], [8.447, 9.146, 13.997], [7.33, 9.68, 16.217], [1.632, 3.31, 21.985], [4.399, 8.562, 23.749], [6.879, 3.314, 21.989], [9.604, 3.322, 21.784], [4.4, 1.563, 23.749], [5.379, 3.092, 17.852], [5.767, 5.064, 22.279], [4.357, 10.315, 21.792], [0.052, 3.492, 17.733], [0.934, 8.392, 16.15], [1.632, 6.81, 21.988], [1.957, 1.558, 23.799], [9.652, 1.565, 23.738], [8.433, 1.985, 16.378], [0.518, 5.06, 22.271], [2.575, 0.642, 16.434], [7.211, 8.564, 23.8], [1.956, 5.058, 23.801], [2.946, 2.463, 18.472], [0.325, 0.629, 17.958], [6.101, 7.443, 14.841], [2.633, 7.047, 16.691], [0.521, 8.559, 22.268], [4.353, 6.815, 21.793], [0.486, 8.465, 20.118], [8.354, 4.992, 17.294], [5.152, 1.604, 20.203], [4.281, 1.533, 16.986], [0.46, 1.601, 20.122], [4.481, 7.241, 13.613], [0.522, 1.559, 22.268], [7.212, 1.562, 23.799], [8.977, 6.847, 15.797], [8.104, 3.002, 19.206], [9.846, 10.05, 19.488], [4.347, 3.476, 19.675], [1.957, 8.561, 23.799], [2.953, 7.696, 18.638], [6.881, 6.813, 21.989], [1.634, 10.31, 21.982], [4.778, 6.752, 19.171], [4.002, 5.267, 14.072], [9.102, 8.902, 17.943], [9.65, 5.065, 23.745], [9.935, 3.348, 19.673], [9.652, 8.561, 23.74], [8.358, 6.811, 23.372], [4.352, 3.318, 21.794], [9.604, 6.814, 21.783], [7.21, 5.063, 23.802], [3.102, 3.309, 23.378], [8.358, 10.311, 23.369], [5.769, 1.562, 22.277], [9.607, 10.314, 21.783], [3.104, 10.309, 23.375], [5.237, 0.082, 17.99], [7.354, 3.276, 17.421], [4.474, 6.235, 17.173], [6.91, 9.389, 18.231], [3.104, 6.809, 23.378], [5.77, 8.563, 22.277], [1.966, 9.851, 15.132], [0.875, 6.263, 17.814], [5.64, 5.054, 20.008], [10.278, 5.227, 16.526], [6.507, 4.42, 15.649], [6.562, 10.279, 14.316], [0.323, 3.534, 15.188], [3.139, 5.324, 19.657], [2.135, 4.156, 14.329], [9.847, 9.892, 11.916], [4.483, 10.414, 19.893], [5.001, 9.613, 13.201], [5.155, 3.505, 14.479], [10.349, 1.836, 16.314], [0.018, 0.128, 15.211], [9.422, 8.843, 15.966], [6.595, 7.353, 18.063], [0.352, 5.053, 20.171], [5.42, 8.762, 19.917], [7.593, 3.431, 12.043], [2.826, 10.435, 19.431], [5.584, 1.454, 15.335], [6.875, 6.385, 16.289], [7.948, 10.468, 19.5], [1.814, 1.155, 18.875], [3.36, 8.262, 15.255], [3.414, 3.035, 15.391]]}, "structure_after_r2SCAN": {"cell_angstrom": [10.5, 10.5, 29.0], "elements": "O Si O O Si Si O O O O O Si O Si O Si O O Si O O O O Si Si O Si O Si O Si O O O Si Si O O Si O O O Si O Si O Si Si Si O O O Si Si O O O Si O O O O O O O Si O O O O O O O O O Hf Hf O O O O O O O O Hf O O O O O O O Hf O O O O O O Hf Hf O O O O Hf O Hf Hf O O O Hf Hf O O O O Hf O O O Hf O Hf O O O Hf Hf Hf O Hf O Hf O Hf Hf Hf Hf O O Hf O Zr O O Zr O Al O Zr Zr O Zr O O O O O O Zr O Al O O", "tags": "10000011001001100010110110111100101010111001000100110000111000100000101021221112222212211222121221111221111112211112122111212222222222111122111111111111111111111111111", "positions_angstrom": [[8.876, 9.506, 9.634], [5.124, 1.172, 6.22], [5.323, 3.706, 8.558], [8.865, 1.651, 5.923], [7.66, 2.62, 6.442], [10.136, 1.412, 6.893], [7.052, 0.99, 12.747], [3.45, 10.548, 10.723], [8.237, 4.099, 6.189], [4.528, 6.225, 8.564], [7.903, 7.922, 11.628], [8.641, 9.618, 8.05], [7.549, 8.554, 5.198], [3.391, 9.832, 12.199], [2.317, 0.085, 13.132], [0.167, 6.698, 8.584], [8.772, 8.165, 7.348], [3.753, 8.69, 9.025], [2.702, 9.887, 9.42], [9.89, 0.076, 7.771], [8.894, 3.656, 9.88], [5.529, 6.793, 11.984], [0.75, 8.021, 7.788], [0.027, 6.365, 11.636], [9.012, 8.635, 12.532], [2.434, 0.303, 8.084], [6.715, 7.066, 10.96], [7.313, 5.638, 10.466], [2.077, 4.223, 10.99], [3.323, 4.445, 9.999], [5.025, 7.752, 8.608], [9.002, 6.321, 5.379], [6.25, 1.819, 10.284], [10.246, 2.674, 7.921], [10.19, 10.205, 10.365], [6.013, 2.256, 8.755], [1.165, 9.619, 9.972], [3.163, 4.462, 7.16], [10.174, 2.76, 9.538], [1.483, 5.624, 11.743], [2.335, 3.359, 12.32], [3.552, 1.296, 5.84], [1.809, 5.321, 6.858], [3.054, 8.249, 12.106], [9.44, 5.14, 6.408], [1.423, 5.681, 8.411], [2.34, 0.419, 6.474], [8.27, 4.503, 11.08], [8.935, 7.883, 5.739], [7.305, 10.165, 7.325], [10.229, 7.518, 12.744], [5.115, 2.758, 12.483], [4.047, 4.688, 8.552], [1.264, 8.144, 6.238], [5.156, 1.198, 7.858], [0.493, 4.634, 6.138], [6.223, 7.916, 9.669], [6.487, 2.209, 11.847], [10.126, 1.309, 10.219], [9.471, 5.82, 7.885], [0.996, 1.225, 6.068], [10.416, 8.448, 5.335], [9.448, 5.195, 11.952], [2.024, 6.709, 5.992], [6.22, 2.295, 5.73], [6.49, 9.203, 6.277], [7.465, 2.416, 8.046], [5.609, 8.139, 7.132], [10.345, 6.963, 10.134], [2.268, 9.375, 5.951], [0.943, 3.54, 10.101], [5.518, 10.246, 5.542], [4.011, 5.181, 23.394], [1.237, 5.846, 15.127], [6.496, 10.43, 21.627], [7.97, 3.43, 23.014], [1.161, 6.774, 19.34], [8.252, 9.139, 13.867], [7.09, 9.795, 16.043], [1.246, 3.427, 21.628], [4.013, 8.679, 23.391], [6.493, 3.431, 21.631], [9.218, 3.438, 21.426], [4.014, 1.68, 23.391], [5.04, 3.18, 17.537], [5.381, 5.181, 21.921], [3.971, 10.432, 21.434], [-0.278, 3.535, 17.388], [0.66, 8.472, 15.94], [1.246, 6.926, 21.63], [1.571, 1.675, 23.441], [9.266, 1.682, 23.38], [8.101, 2.036, 15.993], [0.132, 5.177, 21.913], [2.237, 0.736, 16.126], [6.825, 8.681, 23.442], [1.57, 5.174, 23.443], [2.566, 2.584, 18.142], [-0.046, 0.686, 17.603], [5.833, 7.607, 14.674], [2.315, 7.09, 16.388], [0.135, 8.676, 21.911], [3.967, 6.932, 21.436], [0.148, 8.578, 19.783], [8.024, 5.017, 16.993], [4.765, 1.708, 19.846], [3.935, 1.617, 16.716], [0.1, 1.714, 19.756], [4.269, 7.304, 13.411], [0.136, 1.676, 21.91], [6.826, 1.679, 23.441], [8.677, 6.912, 15.574], [7.748, 3.061, 18.853], [9.498, 10.174, 19.189], [3.971, 3.591, 19.328], [1.571, 8.678, 23.442], [2.619, 7.78, 18.318], [6.495, 6.93, 21.632], [1.248, 10.427, 21.625], [4.428, 6.844, 18.872], [3.724, 5.363, 13.829], [8.754, 8.892, 17.771], [9.264, 5.182, 23.387], [9.566, 3.452, 19.322], [9.266, 8.678, 23.382], [7.972, 6.928, 23.015], [3.966, 3.435, 21.436], [9.218, 6.931, 21.426], [6.824, 5.18, 23.444], [2.716, 3.426, 23.02], [7.972, 10.428, 23.012], [5.383, 1.679, 21.92], [9.221, 10.43, 21.426], [2.718, 10.426, 23.017], [4.903, 0.14, 17.676], [7.015, 3.3, 17.07], [4.167, 6.297, 16.87], [6.575, 9.463, 18.002], [2.718, 6.926, 23.02], [5.384, 8.68, 21.919], [1.649, 9.915, 14.86], [0.541, 6.314, 17.493], [5.281, 5.152, 19.678], [9.955, 5.28, 16.207], [6.186, 4.502, 15.354], [6.355, 10.358, 14.209], [0.01, 3.603, 14.836], [2.777, 5.419, 19.323], [1.838, 4.232, 14.059], [9.83, 9.873, 11.902], [4.112, 10.523, 19.545], [4.823, 9.72, 13.063], [4.833, 3.586, 14.225], [10.016, 1.906, 15.943], [-0.274, 0.166, 14.913], [9.167, 8.889, 15.817], [6.268, 7.414, 17.817], [-0.031, 5.166, 19.815], [5.067, 8.875, 19.613], [7.512, 3.462, 12.039], [2.473, 10.544, 19.035], [5.286, 1.556, 15.121], [6.566, 6.443, 16.07], [7.608, 10.636, 19.162], [1.442, 1.257, 18.503], [3.037, 8.303, 14.954], [3.091, 3.153, 15.169]]}, "run_times": ["melt and quench of 2 cells with the learned potential PET-MAD, 64 runs (167 atoms): 2,811 to 7,148 s each on 4 vCPUs (AMD EPYC, Intel Xeon).", "r²SCAN relaxation, 128 runs (167 atoms): 130 to 963 s each on 16 vCPUs (AMD EPYC, Intel Xeon).", "HSE06 single point, 4 runs (167 atoms): 444 to 1,041 s each on 16 vCPUs (AMD EPYC, Intel Xeon)."]}